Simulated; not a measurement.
{"formula": "Ca3BiSb", "space_group": "Pmmn", "property": "large polarons", "method": {"name": "r²SCAN+rVV10, by Fröhlich's model and Feynman's solution of it, from the band masses, the Born charges and the vibrations at Γ, with the response to a field in r²SCAN", "program": "dft", "known_error": "In our tests on six simple semiconductors and halides, the electrons' coupling lay within 20% of the value that follows from measurements in five (listed by Devreese, arXiv:cond-mat/0004497) and was half of it in CuCl (whose measured phonon we took from memory), and holes, edges of d or f bands and compounds of Pb, Bi or Po weren't tested."}, "notes": ["The values leave out spin–orbit coupling.", "The remaining notes are on the crystal's structure and ground state.", "Without spin–orbit coupling, the gap in r²SCAN+rVV10 of a compound of Pb, Bi or Po can be far wider than the real one, as it is in PbTe and Bi₂Te₃.", "With spin–orbit coupling a gap in r²SCAN+rVV10 is usually too narrow, so it needn't be nearer the real one than the gap without."], "caution": "Some of these results are doubtful; see the notes after them.", "values": {"electron_frohlich_coupling": null, "electron_polaron_binding_meV": null, "electron_polaron_mass_m_e": null, "hole_frohlich_coupling": null, "hole_polaron_binding_meV": null, "hole_polaron_mass_m_e": null, "mean_longitudinal_polar_phonon_meV": null}, "structure": {"origin_choice": 2, "cell": {"a": 4.706, "b": 7.545, "c": 9.397}, "sites": [["Ca", "2a", 0.25, 0.25, 0.0648], ["Ca", "4e", 0.25, 0.0154, 0.6735], ["Bi", "2b", 0.25, 0.75, 0.1477], ["Sb", "2a", 0.25, 0.25, 0.3949]], "relaxed_in": "r²SCAN+rVV10", "starting_structure": "a calculated one from the Alexandria database"}, "ground_state": {"method": "r²SCAN+rVV10", "program": "dft", "energy_above_hull_meV_per_atom": 23, "magnetic_order": "none"}, "notes_on_the_results": {"notes": ["A vibration at Γ is imaginary, at 36i cm⁻¹, so the crystal would distort. That vibration's kinetic energy is 81% Ca and 19% Bi. The model can't be solved with that vibration. ε∞, which doesn't depend on the vibrations, is 9.50."]}, "run_times": {"this_property": ["r²SCAN+rVV10 finite-difference Γ-point phonons with their ground state, 2 runs (10 atoms): 64 s (72 k-points) and 3.2 min (280 k-points) on 16 vCPUs (AMD EPYC).", "r²SCAN DFPT permittivity and Born charges with their ground state (10 atoms, 72 k-points, 324-point k-mesh for the density and further k-points of its own for the field's response): 98 s on 16 vCPUs (AMD EPYC).", "r²SCAN+rVV10 single point with band energies, 2 runs (10 atoms, 72 k-points): 11 s (bands at 56 k-points) and 19 s (bands at 197 k-points) on 16 vCPUs (AMD EPYC).", "r²SCAN+rVV10 single point with band energies, 3 runs (10 atoms, 72 k-points): from 12 s (bands at 1 k-point) to 15 s (bands at 4 k-points) on 4 vCPUs (AMD EPYC), summing to 41 s.", "Together these used 1.7 vCPU-hours."]}}